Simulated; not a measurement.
{"formula": "Sr3Sc2MoO9", "space_group": "C2/m", "property": "relaxed structure and formation energy", "method": {"name": "r²SCAN", "program": "dft", "known_error": "On oxides and halides in our tests, it missed measured formation enthalpies by 0.07 eV per atom and volumes by 1% on average. Its competing phases and elements may have used any of our builds. Put on one zero, their energies agreed within 0.13 meV per atom in nine of ten, but about one magnetic run in fifty ended in another state."}, "notes": ["The hull is built from a list of measured and predicted phases of these elements, in the same method. Most of those were relaxed by a learned potential and then loosely by DFT, which in a few left the potential's cell as it was.", "In our tests the cohesive energies of 22 transition metals missed by 0.4 eV per atom on average, and a compound carries its elements' errors in proportion.", "A label such as Sr1 counts that element's sites, in the structure's order.", "The formation energy is relative to fcc Sr (ferromagnetic in r²SCAN, unlike the real metal; the moments lower that metal by about 8 meV per Sr atom), hcp Sc (ferromagnetic in r²SCAN, unlike the real metal; the moments lower that metal by about 40 meV per Sc atom), bcc Mo and O₂ molecules.", "Our list of phases has no other structure of this formula, so none was compared.", "The gap in r²SCAN is typically 20 to 30% too narrow, by our tests."], "caution": "Some of these results are doubtful; see the notes after them.", "structure": {"cell": {"a": 17.886, "b": 8.141, "c": 5.652, "beta": 108.36}, "sites": [["Sr", "4g", 0, 0.2378, 0], ["Sr", "8j", 0.1607, 0.243, 0.6675], ["Sc", "2c", 0, 0, 0.5], ["Sc", "2d", 0, 0.5, 0.5], ["Sc", "4i", 0.1664, 0, 0.1705], ["Mo", "4i", 0.3331, 0, 0.829], ["O", "4h", 0, 0.2542, 0.5], ["O", "4i", 0.0721, 0, 0.8703], ["O", "4i", 0.1033, 0, 0.4004], ["O", "4i", 0.2409, 0, 0.9312], ["O", "4i", 0.2743, 0, 0.484], ["O", "4i", 0.3978, 0, 0.1746], ["O", "4i", 0.4278, 0, 0.7395], ["O", "8j", 0.1705, 0.2631, 0.1709]], "relaxed_in": "r²SCAN", "before_relaxation": {"source": "a guess, made by putting other elements into another crystal's structure, and relaxing or resizing it with learned potentials", "space_group": "C2/m", "cell": {"a": 17.881, "b": 8.147, "c": 5.65, "beta": 108.35}, "sites": [["Sr", "4g", 0, 0.2383, 0], ["Sr", "8j", 0.1609, 0.2433, 0.6677], ["Sc", "2c", 0, 0, 0.5], ["Sc", "2d", 0, 0.5, 0.5], ["Sc", "4i", 0.1658, 0, 0.1706], ["Mo", "4i", 0.3331, 0, 0.8295], ["O", "4h", 0, 0.2542, 0.5], ["O", "4i", 0.0717, 0, 0.8709], ["O", "4i", 0.1036, 0, 0.4023], ["O", "4i", 0.2406, 0, 0.9311], ["O", "4i", 0.2738, 0, 0.4845], ["O", "4i", 0.3975, 0, 0.1758], ["O", "4i", 0.4278, 0, 0.7395], ["O", "8j", 0.1697, 0.2635, 0.1693]]}}, "values": {"formation_energy_eV_per_atom": -3.23, "energy_above_hull_meV_per_atom": 0, "cohesive_energy_eV_per_atom": 6.21, "band_gap_eV": 2.23, "gap_is_direct": true, "least_direct_gap_eV": 2.23, "density_g_per_cm3": 5.04, "volume_Å3_per_atom": 13.02, "magnetic_order": "none", "dimensions_of_bonding": 3, "is_polar": false, "nearest_neighbours_Å": {"Mo–O": 1.9, "Sc–O": 1.97, "Sr–O": 2.5}, "neighbours": {"Sr1 and Sr2": "12 O at 2.50 to 3.23 Å [distorted SrO₁₂ cuboctahedron]", "Sc1, Sc2 and Sc3": "6 O at 1.97 to 2.18 Å [ScO₆ octahedron, uneven bonds, angles 87 to 93°]", "Mo": "6 O (1 at 1.90, 2 at 1.91 and 3 at 1.93 Å) [MoO₆ octahedron]", "O1": "2 Sc at 2.00 and 2.07 Å (180° apart) and 4 Sr (2 at 2.73 and 2 at 2.83 Å)", "O2 and O3": "2 Sc at 1.97 to 2.09 Å (156 to 162° apart) and 4 Sr (2 at 2.50 to 2.56 and 2 at 2.98 to 3.11 Å)", "O4, O6 and O7": "1 Mo at 1.91 to 1.93 Å, 1 Sc at 2.14 to 2.18 Å (Mo–O–Sc 158 to 161°) and 4 Sr (2 at 2.62 to 2.68 and 2 at 3.14 to 3.18 Å)", "O5": "1 Mo at 1.90 Å, 1 Sc at 2.17 Å (Mo–O–Sc 154°) and 2 Sr at 2.66 Å", "O8": "1 Mo at 1.93 Å, 1 Sc at 2.14 Å (Mo–O–Sc 176°) and 4 Sr (1 at 2.80, 2 at 2.87 and 1 at 2.90 Å)"}, "shortest_distances_of_other_pairs_Å": {"Sr–Sc": 3.37, "Sr–Mo": 3.51, "Sr–Sr": 3.87, "Sc–Mo": 3.97, "Sc–Sc": 3.98}, "lowest_mixture_of_other_formulas": [{"formula": "SrSc2O4", "space_group": "Pnma", "share_of_atoms": 0.467, "formation_energy_eV_per_atom": -3.647, "structure_is_from": "the Materials Project"}, {"formula": "Sr3MoO6", "space_group": "P1", "share_of_atoms": 0.333, "formation_energy_eV_per_atom": -2.873, "structure_is_by_analogy": true}, {"formula": "SrMoO4", "space_group": "I4_1/a", "share_of_atoms": 0.2, "formation_energy_eV_per_atom": -2.772, "structure_is_from": "the Materials Project"}], "energy_above_that_mixture_meV_per_atom": -17}, "notes_on_the_results": {"notes": ["A learned potential took the relaxation's first steps, and DFT finished it. Its relaxation looked for no distortion of lower symmetry, except any that an order of spins or orbitals brings. A separate calculation of its harmonic phonons, in the same method, gave an imaginary mode. That may mean that the crystal would distort at 0 K. These values are for the structure as given.", "Through its 12 O, Sr1 shares faces with 6 Sr, 6 Sc and 2 Mo, and corners with 12 Sr. Through its 12 O, Sr2 shares faces with 6 Sr, 5 Sc and 3 Mo, and corners with 12 Sr. Through its 6 O, Sc1 shares faces with 8 Sr, and corners with 6 Sc (Sc–O–Sc 156 to 180°). Through their 6 O, Sc2 and Sc3 each share faces with 8 Sr, and corners with 2 Sc (Sc–O–Sc 156 to 180°) and 4 Mo. Through its 6 O, Mo shares faces with 8 Sr, and corners with 6 Sc.", "The relaxed crystal is itself among the listed phases, one built by analogy with a form of Sr₃Fe₂MoO₉.", "No moments survive from a start with parallel spins.", "The band gap is direct, at the zone-boundary point k = (1, 0, 0). The conduction bands are as low at a point near k = (1, 0.28, 0), to within 0.01 eV. Here k is in the reciprocal axes of the conventional cell."]}, "run_times": {"relaxation_and_ground_state": ["The learned potential PET-MAD, first guess at the structure, which DFT may not use (30 atoms): 13 s on 4 vCPUs (AMD EPYC).", "r²SCAN single point, 2 runs (30 atoms): 11 s (24 k-points, spin-polarised) and 15 s (120 k-points) on 16 vCPUs (AMD EPYC).", "r²SCAN relaxation (30 atoms, 24 k-points, 5 steps): 9 s on 16 vCPUs (AMD EPYC).", "r²SCAN single point with band energies, 2 runs (30 atoms, 24 k-points): 18 s (bands at 77 k-points) and 20 s (bands at 60 k-points) on 16 vCPUs (AMD EPYC).", "Together these used 20 vCPU-minutes."]}}